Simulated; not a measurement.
{"formula": "BiNiTaO6", "space_group": "P4_2nm", "property": "lattice thermal conductivity", "of": {"temperature_K": 600}, "method": {"name": "the phonons' Boltzmann equation with three-phonon, four-phonon and isotope scattering but none by spins, and wave-like tunnelling between branches, on forces from r²SCAN+U", "program": "The DFT code, phono3py 4.13 and FourPhonon 1.3, with our own scripts for the force constants", "known_error": "In our test of r²SCAN near 300 K on 7 crystals with such strongly damped phonons, it was typically a factor of 1.4 from the measured value, and mostly too low. None of those was a metal or a magnet, or held hydrogen."}, "notes": ["The crystal is taken as perfectly ordered, and any mixing of its elements on one kind of site, as in a solid solution, would usually lower the conductivity, and greatly if their masses differ widely.", "The conductivity is a mean over directions, for the perfect lattice as it is at 0 K, whether or not that survives to this temperature.", "The force constants were fitted to the forces in 40 randomly displaced supercells, with Born charges found by perturbation theory with PBEsol+U, on the crystal as relaxed in that, with a U of 6.2 eV on Ni.", "The strongest bonds set the cubic forces' share, which says little of a loosely held atom.", "The carriers' medians are weighted by the heat that each mode carries, and that of the free path needn't be the product of the other two. These medians follow whichever modes still carry the heat, so more scattering can raise them.", "Branches are counted from the lowest at each wavevector.", "The phonons' mesh has 405 wavevectors, and a listed mode's share of the heat is that of all its equivalent wavevectors together. The modes nearest Γ also stand for the longer waves that the mesh misses, so their shares, and those of the lowest frequencies, depend on the mesh.", "Tunnelling between branches is in the conductivity, and is left out of the shares of the heat and of the medians.", "The heat capacity and the diffusivity too are the vibrations' alone.", "Wavevectors q are in the reciprocal axes of the conventional cell.", "The vibrations are calculated without spin–orbit coupling, which can shift them with such heavy atoms.", "The remaining notes are on the crystal's structure and ground state.", "In our tests on oxides of divalent Mn or Ni, the gap in r²SCAN with a U was mostly too narrow, by up to 1.8 eV.", "r²SCAN+U can choose the wrong magnetic order, or give one to a crystal that really has none."], "caution": "Some of these results are doubtful; see the notes after them.", "values": {"conductivity_W_per_m_K": 4.0, "conductivity_by_axis_W_per_m_K": {"a": 4.1, "b": 4.1, "c": 3.7}, "isotopically_pure_conductivity_W_per_m_K": 4.0, "conductivity_in_100_nm_grains_W_per_m_K": 3.1, "conductivity_by_axis_within_one_100_nm_grain_W_per_m_K": {"a": 3.4, "b": 3.4, "c": 2.7}, "frequency_below_which_heat_is_carried_in_100_nm_grains_cm-1": {"50%": 74, "90%": 257}, "percent_of_heat_by_the_lowest_three_branches_in_100_nm_grains": 52, "lattice_thermal_diffusivity_mm2_per_s": 1.2, "isochoric_heat_capacity_MJ_per_m3_K": 3.22, "heat_carriers": {"median_free_path_nm": 16, "median_speed_km_per_s": 2.7, "median_lifetime_ps": 5.1, "percent_of_heat_capacity_that_carries_half_the_heat": 0.9}, "frequency_below_which_heat_is_carried_cm-1": {"50%": 61, "90%": 208}, "percent_of_heat_by_frequency_cm-1": {"0 to 50": 42, "50 to 100": 34, "100 to 150": 9, "150 to 200": 4, "200 to 250": 3, "250 to 300": 3, "over 300": 5}, "percent_of_heat_by_branch": {"1": 25, "2": 16, "3": 19, "4": 7, "5": 11, "6": 2, "7 to 54": 18}, "modes_that_carry_the_most_heat": [{"branch": 3, "at": "q = (1/9, 0, 0)", "equivalent_wavevectors": 4, "frequency_cm-1": 39, "speed_km_per_s": 5.0, "lifetime_ps": 18, "percent_of_heat": 4.8}, {"branch": 3, "at": "q = (0, 0, 1/5)", "equivalent_wavevectors": 2, "frequency_cm-1": 46, "speed_km_per_s": 6.3, "lifetime_ps": 23, "percent_of_heat": 4.3}, {"branch": 1, "at": "q = (1/9, 0, 1/5)", "equivalent_wavevectors": 8, "frequency_cm-1": 31, "speed_km_per_s": 2.8, "lifetime_ps": 30, "percent_of_heat": 4.1}, {"branch": 1, "at": "q = (1/9, 0, 0)", "equivalent_wavevectors": 4, "frequency_cm-1": 23, "speed_km_per_s": 2.8, "lifetime_ps": 46, "percent_of_heat": 4.0}, {"branch": 2, "at": "q = (1/9, 0, 1/5)", "equivalent_wavevectors": 8, "frequency_cm-1": 39, "speed_km_per_s": 3.7, "lifetime_ps": 11, "percent_of_heat": 2.7}, {"branch": 2, "at": "q = (1/9, 0, 0)", "equivalent_wavevectors": 4, "frequency_cm-1": 34, "speed_km_per_s": 4.3, "lifetime_ps": 12, "percent_of_heat": 2.3}, {"branch": 1, "at": "q = (1/9, 1/9, 1/5)", "equivalent_wavevectors": 8, "frequency_cm-1": 30, "speed_km_per_s": 2.2, "lifetime_ps": 28, "percent_of_heat": 2.2}, {"branch": 1, "at": "q = (0, 0, 1/5)", "equivalent_wavevectors": 2, "frequency_cm-1": 20, "speed_km_per_s": 2.7, "lifetime_ps": 57, "percent_of_heat": 2.1}], "heat_capacity_weighted_anharmonic_linewidth_percent_of_frequency": 4.2, "cubic_forces_at_classical_thermal_displacements_percent_of_harmonic": 21, "four_phonon_percent_of_heat_carrying_phonons_scattering": 10, "tunnelling_percent_of_conductivity": 15}, "structure": {"cell": {"a": 4.785, "c": 9.419}, "sites": [["Bi", "2a", 0, 0, 0], ["Ni", "2a", 0, 0, 0.3305], ["Ta", "2a", 0, 0, 0.6623], ["O", "4c", 0.1908, 0.1908, 0.5063], ["O", "4c", 0.1938, 0.1938, 0.8244], ["O", "4c", 0.2036, 0.2036, 0.1674]], "relaxed_in": "r²SCAN+U (U = 2.4 eV on Ni)", "starting_structure": "a calculated one from the Alexandria database"}, "ground_state": {"method": "r²SCAN+U", "program": "dft", "energy_above_hull_meV_per_atom": 60, "magnetic_order": "antiferromagnetic"}, "notes_on_the_results": {"notes": ["The forces are those of the antiferromagnetic state that was calculated, at 0 K. Its spins then have less symmetry than the crystal, so the fit averages the force constants over their domains, and misses the harmonic forces by 1.0%. Heat that the spins carry is left out, and so is their scattering of phonons. That scattering would lower the lattice's part, above all where the spins are disordered. In our test at 300 K, MnF₂, MnO and MnTe, and NiO and Fe₂O₃ with a U, came out at 0.7 to 1.4 times their measured conductivities, but Cr₂O₃ at 3.4 times.", "The conductivity would be 10% higher without four-phonon scattering, and 1% higher in the relaxation-time approximation.", "Our own correction for the longest sound waves, which phono3py's mesh samples poorly, gives 12% of the conductivity.", "The grains' walls are taken to scatter every phonon. The conductivity in grains includes 0.61 W/(m K) of tunnelling, which was calculated again with the walls' scattering added to the modes' widths. The values by axis within one grain include tunnelling.", "Tunnelling isn't calculated again for the mean values without four-phonon scattering and with one isotope of each element, but is held at 0.61 W/(m K).", "By the fitted force constants, the lowest optical mode at Γ is 56 cm⁻¹, moving the atoms mostly perpendicular to c, with 50% of its kinetic energy on Bi and 46% on Ta; and the lowest mode of the waves that double the cell, at Z, is 42 cm⁻¹, moving the atoms mostly perpendicular to c, with 43% of its kinetic energy on Ta, 41% on Bi and 10% on O. A mode can be low because its atoms are heavy, so these shares needn't show which atom is held most loosely.", "At 600 K its phonons are strongly damped. Heat then also shifts their frequencies, which is left out, and can change the value by a third or more.", "A separate calculation of its harmonic spectrum, by frozen waves, found no imaginary mode at its own wavevectors."]}, "run_times": {"this_property": ["Drawing of randomly displaced supercells: 3 s on 4 vCPUs (AMD EPYC).", "r²SCAN+U single point, 44 runs (spin-polarised): from 62 s (144 atoms, 4 k-points) to 4.8 min (180 atoms, 9 k-points) on 16 vCPUs (AMD EPYC), summing to 76 min.", "PBEsol+U single point (36 atoms, 24 k-points, spin-polarised): 47 s on 4 vCPUs (AMD EPYC).", "PBEsol+U single point (36 atoms, 90 k-points, spin-polarised): 32 s on 16 vCPUs (AMD EPYC).", "PBEsol+U relaxation (36 atoms, 24 k-points, spin-polarised, 5 steps): 22 s on 16 vCPUs (AMD EPYC).", "PBEsol+U single point with band energies, 3 runs (36 atoms, 90 k-points, spin-polarised): from 39 s (bands at 10 k-points) to 76 s (bands at 74 k-points) on 16 vCPUs (AMD EPYC), summing to 2.6 min.", "PBEsol+U DFPT permittivity and Born charges with their ground state (36 atoms, 60 k-points, further k-points of its own for the field's response, spin-polarised): 2.9 min on 16 vCPUs (AMD EPYC).", "phono3py and FourPhonon, phonon Boltzmann transport with three-phonon scattering and randomly sampled four-phonon processes, after a fit of force constants to given forces (18 atoms, 405 three-phonon q-points): 3.3 min on 16 vCPUs (AMD EPYC).", "Together these used 23 vCPU-hours."]}}